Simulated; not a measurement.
{"material": "amorphous Hf₀.₇Al₀.₃O₁.₈₅ on GaN", "family": "amorphous insulators on GaN and silicon carbide", "design": {"channel": "GaN", "host": "Hf", "guest": "Al", "share": 0.3, "nitrogen": 0}, "what": "one periodic stack of amorphous Hf₀.₇Al₀.₃O₁.₈₅ and GaN(0001), with two interfaces", "formula": "Al12Ga120Hf28H18N120O83", "method": "Quenched from the melt with the learned potential PET-MAD, and partly relaxed in r²SCAN with the channel's inner planes held. The barriers use this stack's line-up, HSE06 edges for the channel, and dielectric-dependent PBE0 edges for the vibrating glass. The channel is two mirrored halves, whose backs are capped with hydrogen and face each other across a gap.", "check_against_measurements": {"summary": "Barriers for holes were compared with 18 photoemission values from three groups, mostly of simple oxides on GaN. A change of insulator within one group's values was 0.63 eV off, against 1.03 eV for predicting no change, but among the metal oxides alone it was hardly better than predicting no change. Barriers for electrons failed the same check (1.6 eV off, no better than no change), and oxynitrides, the interface's own dipole and the other properties are unchecked.", "properties": {"barrier for holes": {"bar": "missed, with an error in a change of 0.63 eV, where 0.5 was allowed and predicting no change gives 1.03", "least_change_taken_as_resolved": "0.65 eV"}}, "failed": {"barrier for electrons": "an error in a change of 1.63 eV, against a bar of 0.50 and 1.60 for predicting no change"}}, "caveats": ["The hybrid's gaps of these glasses can miss those of real films by about 2 eV either way. Silica's is 9.9 eV against a measured 8.9 (Afanas'ev and Stesmans, 2000), and MgO's barriers on GaN are 2.3 eV for holes and 0.1 for electrons, against a measured 1.2 and 2.8 (Supardan and colleagues, 2019)."], "caution": "Some of these results are doubtful; see the notes after them.", "against_photoemission": "This very pair wasn't compared. In the check's HfO₂ on GaN, the barrier for holes is 0.31 eV above the median of 2 series of measurements (whose values span 1.3 eV). This design may miss by another amount.", "quench_ps": 13.8, "barriers_ev": {"electrons": 1.755, "holes": 1.47}, "r2scan_gap_at_one_k_point_ev": 2.265, "largest_force_left_ev_angstrom": 0.031, "structure_from_learned_potential": {"lattice_angstrom": [[9.567, 5.524, 0.0], [-9.567, 5.524, 0.0], [0.0, 0.0, 45.253]], "sites_fractional": [["Ga", 0.9975, 0.5015, 0.6186], ["Ga", 0.1709, 0.8376, 0.6209], ["Ga", 0.9957, 0.0026, 0.6204], ["Ga", 0.161, 0.3348, 0.6183], ["Ga", 0.3325, 0.6692, 0.6203], ["Ga", 0.3301, 0.1707, 0.6194], ["Ga", 0.4973, 0.5049, 0.6198], ["Ga", 0.666, 0.8333, 0.6192], ["Ga", 0.501, 0.0049, 0.6212], ["Ga", 0.6626, 0.3367, 0.6208], ["Ga", 0.8364, 0.6706, 0.6183], ["Ga", 0.8291, 0.1681, 0.6207], ["N", 0.1677, 0.6712, 0.6059], ["N", 0.3331, 0.0037, 0.606], ["N", 0.1619, 0.1658, 0.6053], ["N", 0.3307, 0.5029, 0.6058], ["N", 0.4994, 0.8365, 0.6066], ["N", 0.4958, 0.3369, 0.6059], ["N", 0.6681, 0.6685, 0.6051], ["N", 0.8314, 0.0013, 0.6056], ["N", 0.6642, 0.1714, 0.6063], ["N", 0.8308, 0.5015, 0.6054], ["N", 0.004, 0.8386, 0.6068], ["N", 0.9934, 0.3335, 0.6052], ["Ga", 0.1672, 0.6677, 0.5628], ["Ga", 0.3334, 0.0003, 0.563], ["Ga", 0.166, 0.166, 0.5625], ["Ga", 0.3332, 0.5005, 0.5626], ["Ga", 0.4998, 0.8341, 0.5631], ["Ga", 0.4996, 0.3338, 0.5629], ["Ga", 0.6668, 0.6668, 0.5623], ["Ga", 0.8334, 0.0005, 0.5627], ["Ga", 0.6663, 0.1673, 0.5632], ["Ga", 0.8326, 0.4996, 0.5625], ["Ga", 0.0013, 0.8346, 0.563], ["Ga", 0.9985, 0.3328, 0.5624], ["N", 0.0, 0.5, 0.5485], ["N", 0.1667, 0.8333, 0.5485], ["N", 0.0, 0.0, 0.5485], ["N", 0.1667, 0.3333, 0.5485], ["N", 0.3333, 0.6667, 0.5485], ["N", 0.3333, 0.1667, 0.5485], ["N", 0.5, 0.5, 0.5485], ["N", 0.6667, 0.8333, 0.5485], ["N", 0.5, 0.0, 0.5485], ["N", 0.6667, 0.3333, 0.5485], ["N", 0.8333, 0.6667, 0.5485], ["N", 0.8333, 0.1667, 0.5485], ["Ga", 0.0, 0.5, 0.5052], ["Ga", 0.1667, 0.8333, 0.5052], ["Ga", 0.0, 0.0, 0.5052], ["Ga", 0.1667, 0.3333, 0.5052], ["Ga", 0.3333, 0.6667, 0.5052], ["Ga", 0.3333, 0.1667, 0.5052], ["Ga", 0.5, 0.5, 0.5052], ["Ga", 0.6667, 0.8333, 0.5052], ["Ga", 0.5, 0.0, 0.5052], ["Ga", 0.6667, 0.3333, 0.5052], ["Ga", 0.8333, 0.6667, 0.5052], ["Ga", 0.8333, 0.1667, 0.5052], ["N", 0.1667, 0.6667, 0.4911], ["N", 0.3333, 1.0, 0.4911], ["N", 0.1667, 0.1667, 0.4911], ["N", 0.3333, 0.5, 0.4911], ["N", 0.5, 0.8333, 0.4911], ["N", 0.5, 0.3333, 0.4911], ["N", 0.6667, 0.6667, 0.4911], ["N", 0.8333, 1.0, 0.4911], ["N", 0.6667, 0.1667, 0.4911], ["N", 0.8333, 0.5, 0.4911], ["N", 0.0, 0.8333, 0.4911], ["N", 1.0, 0.3333, 0.4911], ["Ga", 0.1667, 0.6667, 0.4478], ["Ga", 0.3333, 1.0, 0.4478], ["Ga", 0.1667, 0.1667, 0.4478], ["Ga", 0.3333, 0.5, 0.4478], ["Ga", 0.5, 0.8333, 0.4478], ["Ga", 0.5, 0.3333, 0.4478], ["Ga", 0.6667, 0.6667, 0.4478], ["Ga", 0.8333, 1.0, 0.4478], ["Ga", 0.6667, 0.1667, 0.4478], ["Ga", 0.8333, 0.5, 0.4478], ["Ga", 0.0, 0.8333, 0.4478], ["Ga", 1.0, 0.3333, 0.4478], ["N", 0.0, 0.5, 0.4337], ["N", 0.1667, 0.8333, 0.4337], ["N", 0.0, 0.0, 0.4337], ["N", 0.1667, 0.3333, 0.4337], ["N", 0.3333, 0.6667, 0.4337], ["N", 0.3333, 0.1667, 0.4337], ["N", 0.5, 0.5, 0.4337], ["N", 0.6667, 0.8333, 0.4337], ["N", 0.5, 0.0, 0.4337], ["N", 0.6667, 0.3333, 0.4337], ["N", 0.8333, 0.6667, 0.4337], ["N", 0.8333, 0.1667, 0.4337], ["Ga", 0.0, 0.5, 0.3904], ["Ga", 0.1667, 0.8333, 0.3904], ["Ga", 0.0, 0.0, 0.3904], ["Ga", 0.1667, 0.3333, 0.3904], ["Ga", 0.3333, 0.6667, 0.3904], ["Ga", 0.3333, 0.1667, 0.3904], ["Ga", 0.5, 0.5, 0.3904], ["Ga", 0.6667, 0.8333, 0.3904], ["Ga", 0.5, 0.0, 0.3904], ["Ga", 0.6667, 0.3333, 0.3904], ["Ga", 0.8333, 0.6667, 0.3904], ["Ga", 0.8333, 0.1667, 0.3904], ["N", 0.1667, 0.6667, 0.3763], ["N", 0.3333, 1.0, 0.3763], ["N", 0.1667, 0.1667, 0.3763], ["N", 0.3333, 0.5, 0.3763], ["N", 0.5, 0.8333, 0.3763], ["N", 0.5, 0.3333, 0.3763], ["N", 0.6667, 0.6667, 0.3763], ["N", 0.8333, 1.0, 0.3763], ["N", 0.6667, 0.1667, 0.3763], ["N", 0.8333, 0.5, 0.3763], ["N", 0.0, 0.8333, 0.3763], ["N", 1.0, 0.3333, 0.3763], ["H", 0.3333, 1.0, 0.3538], ["H", 0.1667, 0.1667, 0.3538], ["H", 0.3333, 0.5, 0.3538], ["H", 0.5, 0.8333, 0.3538], ["H", 0.6667, 0.6667, 0.3538], ["H", 0.6667, 0.1667, 0.3538], ["H", 0.8333, 0.5, 0.3538], ["H", 0.0, 0.8333, 0.3538], ["H", 1.0, 0.3333, 0.3538], ["Ga", 0.9998, 0.4957, 0.0018], ["Ga", 0.1602, 0.8236, 0.001], ["Ga", 0.0022, 0.0, 0.0039], ["Ga", 0.1708, 0.3278, 0.9992], ["Ga", 0.3412, 0.665, 0.0003], ["Ga", 0.3276, 0.1561, 0.998], ["Ga", 0.5024, 0.4967, 0.9991], ["Ga", 0.6773, 0.8329, 0.0009], ["Ga", 0.496, 0.9978, 0.0016], ["Ga", 0.6691, 0.3268, 0.9958], ["Ga", 0.8341, 0.6641, 0.0034], ["Ga", 0.8174, 0.1479, 0.0002], ["N", 0.1712, 0.6617, 0.0142], ["N", 0.327, 0.9929, 0.0145], ["N", 0.172, 0.1668, 0.0153], ["N", 0.3351, 0.4957, 0.0141], ["N", 0.5066, 0.8341, 0.014], ["N", 0.4998, 0.3262, 0.0109], ["N", 0.665, 0.6616, 0.015], ["N", 0.834, 0.9957, 0.0171], ["N", 0.6615, 0.1642, 0.0148], ["N", 0.8309, 0.4933, 0.0142], ["N", 0.9998, 0.8309, 0.0158], ["N", 0.9955, 0.3217, 0.0114], ["Ga", 0.168, 0.6665, 0.0575], ["Ga", 0.3324, 0.9998, 0.0574], ["Ga", 0.1686, 0.1677, 0.0578], ["Ga", 0.3339, 0.4994, 0.0571], ["Ga", 0.5014, 0.8338, 0.0573], ["Ga", 0.5003, 0.332, 0.0557], ["Ga", 0.6657, 0.666, 0.0578], ["Ga", 0.8328, 0.9995, 0.0588], ["Ga", 0.6662, 0.1672, 0.0574], ["Ga", 0.8319, 0.4978, 0.0574], ["Ga", 0.0003, 0.8333, 0.0584], ["Ga", 0.9996, 0.3308, 0.0564], ["N", 0.0, 0.5, 0.0715], ["N", 0.1667, 0.8333, 0.0715], ["N", 0.0, 0.0, 0.0715], ["N", 0.1667, 0.3333, 0.0715], ["N", 0.3333, 0.6667, 0.0715], ["N", 0.3333, 0.1667, 0.0715], ["N", 0.5, 0.5, 0.0715], ["N", 0.6667, 0.8333, 0.0715], ["N", 0.5, 0.0, 0.0715], ["N", 0.6667, 0.3333, 0.0715], ["N", 0.8333, 0.6667, 0.0715], ["N", 0.8333, 0.1667, 0.0715], ["Ga", 0.0, 0.5, 0.1148], ["Ga", 0.1667, 0.8333, 0.1148], ["Ga", 0.0, 0.0, 0.1148], ["Ga", 0.1667, 0.3333, 0.1148], ["Ga", 0.3333, 0.6667, 0.1148], ["Ga", 0.3333, 0.1667, 0.1148], ["Ga", 0.5, 0.5, 0.1148], ["Ga", 0.6667, 0.8333, 0.1148], ["Ga", 0.5, 0.0, 0.1148], ["Ga", 0.6667, 0.3333, 0.1148], ["Ga", 0.8333, 0.6667, 0.1148], ["Ga", 0.8333, 0.1667, 0.1148], ["N", 0.1667, 0.6667, 0.1289], ["N", 0.3333, 1.0, 0.1289], ["N", 0.1667, 0.1667, 0.1289], ["N", 0.3333, 0.5, 0.1289], ["N", 0.5, 0.8333, 0.1289], ["N", 0.5, 0.3333, 0.1289], ["N", 0.6667, 0.6667, 0.1289], ["N", 0.8333, 1.0, 0.1289], ["N", 0.6667, 0.1667, 0.1289], ["N", 0.8333, 0.5, 0.1289], ["N", 0.0, 0.8333, 0.1289], ["N", 1.0, 0.3333, 0.1289], ["Ga", 0.1667, 0.6667, 0.1722], ["Ga", 0.3333, 1.0, 0.1722], ["Ga", 0.1667, 0.1667, 0.1722], ["Ga", 0.3333, 0.5, 0.1722], ["Ga", 0.5, 0.8333, 0.1722], ["Ga", 0.5, 0.3333, 0.1722], ["Ga", 0.6667, 0.6667, 0.1722], ["Ga", 0.8333, 1.0, 0.1722], ["Ga", 0.6667, 0.1667, 0.1722], ["Ga", 0.8333, 0.5, 0.1722], ["Ga", 0.0, 0.8333, 0.1722], ["Ga", 1.0, 0.3333, 0.1722], ["N", 0.0, 0.5, 0.1863], ["N", 0.1667, 0.8333, 0.1863], ["N", 0.0, 0.0, 0.1863], ["N", 0.1667, 0.3333, 0.1863], ["N", 0.3333, 0.6667, 0.1863], ["N", 0.3333, 0.1667, 0.1863], ["N", 0.5, 0.5, 0.1863], ["N", 0.6667, 0.8333, 0.1863], ["N", 0.5, 0.0, 0.1863], ["N", 0.6667, 0.3333, 0.1863], ["N", 0.8333, 0.6667, 0.1863], ["N", 0.8333, 0.1667, 0.1863], ["Ga", 0.0, 0.5, 0.2296], ["Ga", 0.1667, 0.8333, 0.2296], ["Ga", 0.0, 0.0, 0.2296], ["Ga", 0.1667, 0.3333, 0.2296], ["Ga", 0.3333, 0.6667, 0.2296], ["Ga", 0.3333, 0.1667, 0.2296], ["Ga", 0.5, 0.5, 0.2296], ["Ga", 0.6667, 0.8333, 0.2296], ["Ga", 0.5, 0.0, 0.2296], ["Ga", 0.6667, 0.3333, 0.2296], ["Ga", 0.8333, 0.6667, 0.2296], ["Ga", 0.8333, 0.1667, 0.2296], ["N", 0.1667, 0.6667, 0.2437], ["N", 0.3333, 1.0, 0.2437], ["N", 0.1667, 0.1667, 0.2437], ["N", 0.3333, 0.5, 0.2437], ["N", 0.5, 0.8333, 0.2437], ["N", 0.5, 0.3333, 0.2437], ["N", 0.6667, 0.6667, 0.2437], ["N", 0.8333, 1.0, 0.2437], ["N", 0.6667, 0.1667, 0.2437], ["N", 0.8333, 0.5, 0.2437], ["N", 0.0, 0.8333, 0.2437], ["N", 1.0, 0.3333, 0.2437], ["H", 0.3333, 1.0, 0.2663], ["H", 0.1667, 0.1667, 0.2663], ["H", 0.3333, 0.5, 0.2663], ["H", 0.5, 0.8333, 0.2663], ["H", 0.6667, 0.6667, 0.2663], ["H", 0.6667, 0.1667, 0.2663], ["H", 0.8333, 0.5, 0.2663], ["H", 0.0, 0.8333, 0.2663], ["H", 1.0, 0.3333, 0.2663], ["O", 0.7802, 0.2257, 0.7232], ["O", 0.368, 0.8156, 0.9128], ["O", 0.0794, 0.456, 0.7131], ["O", 0.3526, 0.9392, 0.7264], ["Hf", 0.3088, 0.3878, 0.8606], ["O", 0.4416, 0.9624, 0.9611], ["Hf", 0.6728, 0.3028, 0.739], ["Hf", 0.9989, 0.8408, 0.6887], ["O", 0.6331, 0.8549, 0.8504], ["O", 0.8383, 0.9303, 0.8955], ["O", 0.1955, 0.5298, 0.9217], ["O", 0.1034, 0.3225, 0.8721], ["O", 0.3021, 0.2342, 0.7611], ["O", 0.8096, 0.2312, 0.8742], ["Hf", 0.6756, 0.5314, 0.6799], ["O", 0.1589, 0.6235, 0.8659], ["Hf", 0.1588, 0.1954, 0.686], ["Hf", 0.3567, 0.4035, 0.7888], ["O", 0.012, 0.5235, 0.6584], ["O", 0.9736, 0.1447, 0.7093], ["O", 0.2857, 0.1136, 0.9575], ["O", 0.1588, 0.6565, 0.7599], ["O", 0.4383, 0.5361, 0.8243], ["Al", 0.6624, 0.2317, 0.803], ["Hf", 0.3766, 0.518, 0.9303], ["O", 0.2881, 0.0544, 0.8045], ["O", 0.9173, 0.2374, 0.9334], ["Hf", 0.0901, 0.768, 0.8593], ["Al", 0.3374, 0.7974, 0.7485], ["Hf", 0.7132, 0.6506, 0.7479], ["O", 0.1297, 0.8987, 0.7625], ["O", 0.619, 0.8807, 0.7109], ["O", 0.0499, 0.7092, 0.7119], ["Hf", 0.3488, 0.032, 0.6856], ["O", 0.1388, 0.3105, 0.6573], ["O", 0.6695, 0.6526, 0.8656], ["Hf", 0.4986, 0.7019, 0.69], ["O", 0.9989, 0.5107, 0.9614], ["O", 0.3305, 0.6713, 0.6623], ["Al", 0.3752, 0.9589, 0.8157], ["Hf", 0.9882, 0.4161, 0.8638], ["O", 0.2189, 0.3447, 0.9584], ["O", 0.7327, 0.588, 0.8193], ["O", 0.023, 0.9118, 0.8492], ["O", 0.7224, 0.0486, 0.9655], ["O", 0.0345, 0.3293, 0.7612], ["O", 0.3134, 0.5191, 0.7667], ["O", 0.7935, 0.1291, 0.6599], ["Al", 0.224, 0.2081, 0.9358], ["O", 0.4006, 0.6786, 0.9613], ["O", 0.7109, 0.825, 0.9588], ["O", 0.9738, 0.9888, 0.6633], ["O", 0.3416, 0.0716, 0.9033], ["Hf", 0.8744, 0.5331, 0.8076], ["O", 0.5631, 0.5848, 0.7138], ["Al", 0.6882, 0.6564, 0.9411], ["O", 0.1923, 0.3152, 0.8173], ["Hf", 0.6924, 0.4801, 0.8663], ["Hf", 0.0327, 0.0792, 0.8713], ["O", 0.1223, 0.7962, 0.9606], ["O", 0.4636, 0.2185, 0.7204], ["O", 0.6529, 0.0214, 0.9105], ["Hf", 0.4192, 0.1559, 0.8661], ["O", 0.5165, 0.5433, 0.6601], ["O", 0.8821, 0.6461, 0.7676], ["O", 0.7288, 0.4862, 0.7202], ["Hf", 0.1517, 0.629, 0.686], ["O", 0.9204, 0.4483, 0.9091], ["O", 0.6888, 0.2997, 0.956], ["O", 0.4785, 0.0121, 0.6611], ["O", 0.5307, 0.5195, 0.9576], ["O", 0.8317, 0.6673, 0.9627], ["O", 0.3733, 0.5719, 0.8834], ["O", 0.5772, 0.7112, 0.9165], ["O", 0.9106, 0.1012, 0.8416], ["O", 0.3351, 0.3422, 0.909], ["O", 0.3072, 0.1611, 0.6606], ["O", 0.6631, 0.8242, 0.6602], ["Hf", 0.6304, 0.6917, 0.822], ["O", 0.6763, 0.7486, 0.7805], ["Al", 0.4216, 0.3557, 0.7315], ["O", 0.237, 0.1684, 0.861], ["O", 0.5375, 0.4541, 0.7623], ["Al", 0.0304, 0.4156, 0.9345], ["Al", 0.1756, 0.5108, 0.747], ["O", 0.0474, 0.7391, 0.8144], ["Hf", 0.7907, 0.9957, 0.6866], ["O", 0.9069, 0.5659, 0.8577], ["Al", 0.9571, 0.2814, 0.7246], ["Hf", 0.9891, 0.2271, 0.8008], ["Hf", 0.279, 0.9266, 0.9333], ["Al", 0.6746, 0.7918, 0.8839], ["O", 0.6501, 0.3671, 0.6604], ["O", 0.7116, 0.3596, 0.8312], ["O", 0.3326, 0.6792, 0.7206], ["Hf", 0.8726, 0.0355, 0.9362], ["O", 0.762, 0.5893, 0.9118], ["O", 0.781, 0.3736, 0.777], ["O", 0.5362, 0.0902, 0.8332], ["O", 0.5365, 0.1721, 0.7735], ["O", 0.7646, 0.1451, 0.8059], ["O", 0.9992, 0.0425, 0.9657], ["Hf", 0.9475, 0.6318, 0.9329], ["Al", 0.2799, 0.6569, 0.8932], ["Hf", 0.0776, 0.94, 0.8031], ["O", 0.1642, 0.0171, 0.7061], ["O", 0.8489, 0.6822, 0.6603], ["Hf", 0.5458, 0.8717, 0.9422], ["O", 0.8436, 0.7938, 0.7167], ["O", 0.09, 0.7826, 0.9054], ["Hf", 0.336, 0.0698, 0.7575], ["O", 0.0726, 0.1133, 0.9143], ["O", 0.2947, 0.3511, 0.7094], ["O", 0.2919, 0.9139, 0.8507], ["O", 0.9824, 0.4109, 0.8204], ["O", 0.4816, 0.3605, 0.8548], ["Al", 0.0468, 0.7223, 0.7506], ["O", 0.3858, 0.8884, 0.7825], ["Hf", 0.7251, 0.2342, 0.9184], ["O", 0.1794, 0.8429, 0.6642], ["O", 0.6095, 0.2836, 0.89], ["O", 0.9981, 0.0545, 0.7911], ["Hf", 0.7173, 0.0684, 0.8473]]}, "structure_after_r2scan": {"lattice_angstrom": [[9.567, 5.524, 0.0], [-9.567, 5.524, 0.0], [0.0, 0.0, 45.253]], "sites_fractional": [["Ga", 0.9976, 0.5005, 0.6187], ["Ga", 0.1708, 0.8368, 0.6209], ["Ga", 0.9955, 0.0016, 0.6203], ["Ga", 0.1608, 0.3332, 0.6183], ["Ga", 0.3322, 0.6681, 0.6203], ["Ga", 0.3295, 0.1696, 0.6194], ["Ga", 0.4978, 0.5038, 0.6197], ["Ga", 0.6657, 0.8322, 0.6194], ["Ga", 0.5004, 0.0042, 0.6211], ["Ga", 0.6631, 0.3359, 0.6203], ["Ga", 0.8365, 0.6696, 0.6181], ["Ga", 0.8286, 0.1657, 0.6212], ["N", 0.1678, 0.6704, 0.6059], ["N", 0.3327, 0.003, 0.606], ["N", 0.1617, 0.1649, 0.6052], ["N", 0.3307, 0.5018, 0.6058], ["N", 0.4992, 0.8357, 0.6066], ["N", 0.4957, 0.3358, 0.6058], ["N", 0.6682, 0.6678, 0.605], ["N", 0.831, 0.9999, 0.6056], ["N", 0.6646, 0.1703, 0.6064], ["N", 0.8315, 0.5011, 0.6052], ["N", 0.004, 0.8378, 0.6066], ["N", 0.9928, 0.3321, 0.6054], ["Ga", 0.1673, 0.6677, 0.5628], ["Ga", 0.3333, 0.0003, 0.563], ["Ga", 0.166, 0.1659, 0.5625], ["Ga", 0.3332, 0.5005, 0.5627], ["Ga", 0.4998, 0.834, 0.5632], ["Ga", 0.4995, 0.3337, 0.5628], ["Ga", 0.6668, 0.6668, 0.5624], ["Ga", 0.8333, 0.0003, 0.5628], ["Ga", 0.6665, 0.1672, 0.5632], ["Ga", 0.8328, 0.4996, 0.5625], ["Ga", 0.0013, 0.8346, 0.5629], ["Ga", 0.9983, 0.3326, 0.5626], ["N", 0.0, 0.5, 0.5485], ["N", 0.1667, 0.8333, 0.5485], ["N", 0.0, 0.0, 0.5485], ["N", 0.1667, 0.3333, 0.5485], ["N", 0.3333, 0.6667, 0.5485], ["N", 0.3333, 0.1667, 0.5485], ["N", 0.5, 0.5, 0.5485], ["N", 0.6667, 0.8333, 0.5485], ["N", 0.5, 0.0, 0.5485], ["N", 0.6667, 0.3333, 0.5485], ["N", 0.8333, 0.6667, 0.5485], ["N", 0.8333, 0.1667, 0.5485], ["Ga", 0.0, 0.5, 0.5052], ["Ga", 0.1667, 0.8333, 0.5052], ["Ga", 0.0, 0.0, 0.5052], ["Ga", 0.1667, 0.3333, 0.5052], ["Ga", 0.3333, 0.6667, 0.5052], ["Ga", 0.3333, 0.1667, 0.5052], ["Ga", 0.5, 0.5, 0.5052], ["Ga", 0.6667, 0.8333, 0.5052], ["Ga", 0.5, 0.0, 0.5052], ["Ga", 0.6667, 0.3333, 0.5052], ["Ga", 0.8333, 0.6667, 0.5052], ["Ga", 0.8333, 0.1667, 0.5052], ["N", 0.1667, 0.6667, 0.4911], ["N", 0.3333, 1.0, 0.4911], ["N", 0.1667, 0.1667, 0.4911], ["N", 0.3333, 0.5, 0.4911], ["N", 0.5, 0.8333, 0.4911], ["N", 0.5, 0.3333, 0.4911], ["N", 0.6667, 0.6667, 0.4911], ["N", 0.8333, 1.0, 0.4911], ["N", 0.6667, 0.1667, 0.4911], ["N", 0.8333, 0.5, 0.4911], ["N", 0.0, 0.8333, 0.4911], ["N", 1.0, 0.3333, 0.4911], ["Ga", 0.1667, 0.6667, 0.4478], ["Ga", 0.3333, 1.0, 0.4478], ["Ga", 0.1667, 0.1667, 0.4478], ["Ga", 0.3333, 0.5, 0.4478], ["Ga", 0.5, 0.8333, 0.4478], ["Ga", 0.5, 0.3333, 0.4478], ["Ga", 0.6667, 0.6667, 0.4478], ["Ga", 0.8333, 1.0, 0.4478], ["Ga", 0.6667, 0.1667, 0.4478], ["Ga", 0.8333, 0.5, 0.4478], ["Ga", 0.0, 0.8333, 0.4478], ["Ga", 1.0, 0.3333, 0.4478], ["N", 0.0, 0.5, 0.4337], ["N", 0.1667, 0.8333, 0.4337], ["N", 0.0, 0.0, 0.4337], ["N", 0.1667, 0.3333, 0.4337], ["N", 0.3333, 0.6667, 0.4337], ["N", 0.3333, 0.1667, 0.4337], ["N", 0.5, 0.5, 0.4337], ["N", 0.6667, 0.8333, 0.4337], ["N", 0.5, 0.0, 0.4337], ["N", 0.6667, 0.3333, 0.4337], ["N", 0.8333, 0.6667, 0.4337], ["N", 0.8333, 0.1667, 0.4337], ["Ga", 0.0, 0.5, 0.3904], ["Ga", 0.1667, 0.8333, 0.3904], ["Ga", 0.0, 0.0, 0.3904], ["Ga", 0.1667, 0.3333, 0.3904], ["Ga", 0.3333, 0.6667, 0.3904], ["Ga", 0.3333, 0.1667, 0.3904], ["Ga", 0.5, 0.5, 0.3904], ["Ga", 0.6667, 0.8333, 0.3904], ["Ga", 0.5, 0.0, 0.3904], ["Ga", 0.6667, 0.3333, 0.3904], ["Ga", 0.8333, 0.6667, 0.3904], ["Ga", 0.8333, 0.1667, 0.3904], ["N", 0.1667, 0.6667, 0.3763], ["N", 0.3333, 1.0, 0.3763], ["N", 0.1667, 0.1667, 0.3763], ["N", 0.3333, 0.5, 0.3763], ["N", 0.5, 0.8333, 0.3763], ["N", 0.5, 0.3333, 0.3763], ["N", 0.6667, 0.6667, 0.3763], ["N", 0.8333, 1.0, 0.3763], ["N", 0.6667, 0.1667, 0.3763], ["N", 0.8333, 0.5, 0.3763], ["N", 0.0, 0.8333, 0.3763], ["N", 1.0, 0.3333, 0.3763], ["H", 0.3333, 1.0, 0.3538], ["H", 0.1667, 0.1667, 0.3538], ["H", 0.3333, 0.5, 0.3538], ["H", 0.5, 0.8333, 0.3538], ["H", 0.6667, 0.6667, 0.3538], ["H", 0.6667, 0.1667, 0.3538], ["H", 0.8333, 0.5, 0.3538], ["H", 0.0, 0.8333, 0.3538], ["H", 1.0, 0.3333, 0.3538], ["Ga", 0.0019, 0.4988, 0.0016], ["Ga", 0.162, 0.8267, 0.001], ["Ga", 0.0035, 0.0019, 0.0038], ["Ga", 0.1743, 0.331, 0.9986], ["Ga", 0.3438, 0.6688, 0.9997], ["Ga", 0.3298, 0.1595, 0.9979], ["Ga", 0.5047, 0.5, 0.9987], ["Ga", 0.679, 0.8354, 0.0007], ["Ga", 0.4971, 0.0005, 0.0014], ["Ga", 0.6714, 0.3302, 0.9956], ["Ga", 0.8359, 0.6668, 0.0034], ["Ga", 0.8195, 0.1517, 0.9998], ["N", 0.1734, 0.6648, 0.0141], ["N", 0.3286, 0.9957, 0.0144], ["N", 0.1736, 0.1695, 0.0151], ["N", 0.3375, 0.4994, 0.0137], ["N", 0.509, 0.8375, 0.0138], ["N", 0.502, 0.3295, 0.0108], ["N", 0.667, 0.6645, 0.015], ["N", 0.8356, 0.999, 0.0167], ["N", 0.6632, 0.1666, 0.0145], ["N", 0.833, 0.4961, 0.0142], ["N", 0.0016, 0.8333, 0.0159], ["N", 0.9984, 0.3249, 0.0111], ["Ga", 0.1683, 0.6669, 0.0574], ["Ga", 0.3325, 0.0001, 0.0574], ["Ga", 0.1687, 0.1681, 0.0576], ["Ga", 0.3341, 0.4999, 0.0569], ["Ga", 0.5016, 0.8342, 0.0572], ["Ga", 0.5006, 0.3325, 0.0556], ["Ga", 0.6659, 0.6664, 0.0578], ["Ga", 0.8329, 0.9998, 0.0586], ["Ga", 0.6662, 0.1675, 0.0573], ["Ga", 0.8321, 0.4981, 0.0573], ["Ga", 0.0005, 0.8336, 0.0584], ["Ga", 1.0, 0.3311, 0.0562], ["N", 0.0, 0.5, 0.0715], ["N", 0.1667, 0.8333, 0.0715], ["N", 0.0, 0.0, 0.0715], ["N", 0.1667, 0.3333, 0.0715], ["N", 0.3333, 0.6667, 0.0715], ["N", 0.3333, 0.1667, 0.0715], ["N", 0.5, 0.5, 0.0715], ["N", 0.6667, 0.8333, 0.0715], ["N", 0.5, 0.0, 0.0715], ["N", 0.6667, 0.3333, 0.0715], ["N", 0.8333, 0.6667, 0.0715], ["N", 0.8333, 0.1667, 0.0715], ["Ga", 0.0, 0.5, 0.1148], ["Ga", 0.1667, 0.8333, 0.1148], ["Ga", 0.0, 0.0, 0.1148], ["Ga", 0.1667, 0.3333, 0.1148], ["Ga", 0.3333, 0.6667, 0.1148], ["Ga", 0.3333, 0.1667, 0.1148], ["Ga", 0.5, 0.5, 0.1148], ["Ga", 0.6667, 0.8333, 0.1148], ["Ga", 0.5, 0.0, 0.1148], ["Ga", 0.6667, 0.3333, 0.1148], ["Ga", 0.8333, 0.6667, 0.1148], ["Ga", 0.8333, 0.1667, 0.1148], ["N", 0.1667, 0.6667, 0.1289], ["N", 0.3333, 1.0, 0.1289], ["N", 0.1667, 0.1667, 0.1289], ["N", 0.3333, 0.5, 0.1289], ["N", 0.5, 0.8333, 0.1289], ["N", 0.5, 0.3333, 0.1289], ["N", 0.6667, 0.6667, 0.1289], ["N", 0.8333, 1.0, 0.1289], ["N", 0.6667, 0.1667, 0.1289], ["N", 0.8333, 0.5, 0.1289], ["N", 0.0, 0.8333, 0.1289], ["N", 1.0, 0.3333, 0.1289], ["Ga", 0.1667, 0.6667, 0.1722], ["Ga", 0.3333, 1.0, 0.1722], ["Ga", 0.1667, 0.1667, 0.1722], ["Ga", 0.3333, 0.5, 0.1722], ["Ga", 0.5, 0.8333, 0.1722], ["Ga", 0.5, 0.3333, 0.1722], ["Ga", 0.6667, 0.6667, 0.1722], ["Ga", 0.8333, 1.0, 0.1722], ["Ga", 0.6667, 0.1667, 0.1722], ["Ga", 0.8333, 0.5, 0.1722], ["Ga", 0.0, 0.8333, 0.1722], ["Ga", 1.0, 0.3333, 0.1722], ["N", 0.0, 0.5, 0.1863], ["N", 0.1667, 0.8333, 0.1863], ["N", 0.0, 0.0, 0.1863], ["N", 0.1667, 0.3333, 0.1863], ["N", 0.3333, 0.6667, 0.1863], ["N", 0.3333, 0.1667, 0.1863], ["N", 0.5, 0.5, 0.1863], ["N", 0.6667, 0.8333, 0.1863], ["N", 0.5, 0.0, 0.1863], ["N", 0.6667, 0.3333, 0.1863], ["N", 0.8333, 0.6667, 0.1863], ["N", 0.8333, 0.1667, 0.1863], ["Ga", 0.0, 0.5, 0.2296], ["Ga", 0.1667, 0.8333, 0.2296], ["Ga", 0.0, 0.0, 0.2296], ["Ga", 0.1667, 0.3333, 0.2296], ["Ga", 0.3333, 0.6667, 0.2296], ["Ga", 0.3333, 0.1667, 0.2296], ["Ga", 0.5, 0.5, 0.2296], ["Ga", 0.6667, 0.8333, 0.2296], ["Ga", 0.5, 0.0, 0.2296], ["Ga", 0.6667, 0.3333, 0.2296], ["Ga", 0.8333, 0.6667, 0.2296], ["Ga", 0.8333, 0.1667, 0.2296], ["N", 0.1667, 0.6667, 0.2437], ["N", 0.3333, 1.0, 0.2437], ["N", 0.1667, 0.1667, 0.2437], ["N", 0.3333, 0.5, 0.2437], ["N", 0.5, 0.8333, 0.2437], ["N", 0.5, 0.3333, 0.2437], ["N", 0.6667, 0.6667, 0.2437], ["N", 0.8333, 1.0, 0.2437], ["N", 0.6667, 0.1667, 0.2437], ["N", 0.8333, 0.5, 0.2437], ["N", 0.0, 0.8333, 0.2437], ["N", 1.0, 0.3333, 0.2437], ["H", 0.3333, 1.0, 0.2663], ["H", 0.1667, 0.1667, 0.2663], ["H", 0.3333, 0.5, 0.2663], ["H", 0.5, 0.8333, 0.2663], ["H", 0.6667, 0.6667, 0.2663], ["H", 0.6667, 0.1667, 0.2663], ["H", 0.8333, 0.5, 0.2663], ["H", 0.0, 0.8333, 0.2663], ["H", 1.0, 0.3333, 0.2663], ["O", 0.7818, 0.2304, 0.7236], ["O", 0.3729, 0.8236, 0.9124], ["O", 0.0802, 0.4572, 0.7131], ["O", 0.3565, 0.9442, 0.7266], ["Hf", 0.3171, 0.3988, 0.8597], ["O", 0.4475, 0.9686, 0.9609], ["Hf", 0.6758, 0.3084, 0.7394], ["Hf", 0.001, 0.8407, 0.6883], ["O", 0.6413, 0.8636, 0.8504], ["O", 0.8446, 0.9391, 0.8957], ["O", 0.1997, 0.5357, 0.9212], ["O", 0.1114, 0.3317, 0.8714], ["O", 0.3085, 0.2427, 0.7605], ["O", 0.8165, 0.2427, 0.8742], ["Hf", 0.679, 0.5301, 0.6798], ["O", 0.1652, 0.6329, 0.8657], ["Hf", 0.1576, 0.1956, 0.6866], ["Hf", 0.3646, 0.4088, 0.7885], ["O", 0.0146, 0.5267, 0.6583], ["O", 0.9722, 0.1443, 0.7095], ["O", 0.2947, 0.1206, 0.9573], ["O", 0.1633, 0.66, 0.76], ["O", 0.4447, 0.5458, 0.8238], ["Al", 0.6675, 0.2377, 0.8031], ["Hf", 0.3822, 0.5255, 0.9298], ["O", 0.2941, 0.0615, 0.8041], ["O", 0.9257, 0.246, 0.9322], ["Hf", 0.0944, 0.7756, 0.8592], ["Al", 0.3418, 0.8018, 0.7486], ["Hf", 0.7172, 0.6532, 0.7479], ["O", 0.1336, 0.9052, 0.7625], ["O", 0.6171, 0.8705, 0.7114], ["O", 0.0525, 0.7128, 0.7123], ["Hf", 0.3525, 0.0382, 0.686], ["O", 0.136, 0.307, 0.6571], ["O", 0.6776, 0.6612, 0.8651], ["Hf", 0.4953, 0.6943, 0.69], ["O", 0.0033, 0.5179, 0.9613], ["O", 0.3304, 0.6697, 0.6622], ["Al", 0.3813, 0.9658, 0.8156], ["Hf", 0.9957, 0.4255, 0.8638], ["O", 0.2294, 0.3491, 0.9582], ["O", 0.737, 0.5948, 0.8191], ["O", 0.0304, 0.9217, 0.8492], ["O", 0.7316, 0.0599, 0.964], ["O", 0.0374, 0.3325, 0.7612], ["O", 0.3199, 0.5184, 0.7648], ["O", 0.7916, 0.1193, 0.6601], ["Al", 0.2381, 0.2167, 0.9347], ["O", 0.4048, 0.6857, 0.9608], ["O", 0.7136, 0.8318, 0.9587], ["O", 0.9734, 0.9859, 0.6628], ["O", 0.3385, 0.0764, 0.9028], ["Hf", 0.8785, 0.5393, 0.8076], ["O", 0.5558, 0.5699, 0.7143], ["Al", 0.6933, 0.6646, 0.941], ["O", 0.1986, 0.3233, 0.8167], ["Hf", 0.6976, 0.4867, 0.8659], ["Hf", 0.0414, 0.0902, 0.8713], ["O", 0.1276, 0.8034, 0.9606], ["O", 0.4677, 0.2266, 0.7198], ["O", 0.6545, 0.0298, 0.9092], ["Hf", 0.4234, 0.1636, 0.8659], ["O", 0.5185, 0.541, 0.66], ["O", 0.8868, 0.6528, 0.7673], ["O", 0.737, 0.4916, 0.72], ["Hf", 0.1526, 0.6306, 0.6863], ["O", 0.9246, 0.4584, 0.909], ["O", 0.694, 0.3083, 0.9558], ["O", 0.4765, 0.0141, 0.6608], ["O", 0.5361, 0.5275, 0.9575], ["O", 0.8355, 0.6746, 0.9629], ["O", 0.3794, 0.581, 0.8831], ["O", 0.5834, 0.7182, 0.916], ["O", 0.916, 0.1103, 0.8423], ["O", 0.3462, 0.3516, 0.9083], ["O", 0.3058, 0.1614, 0.6604], ["O", 0.66, 0.8189, 0.6602], ["Hf", 0.6368, 0.701, 0.8219], ["O", 0.6808, 0.7527, 0.78], ["Al", 0.4299, 0.3723, 0.7304], ["O", 0.2437, 0.1787, 0.8601], ["O", 0.5469, 0.4579, 0.7627], ["Al", 0.0339, 0.4245, 0.934], ["Al", 0.1787, 0.5128, 0.7468], ["O", 0.0513, 0.7463, 0.8142], ["Hf", 0.7899, 0.9878, 0.6873], ["O", 0.9122, 0.573, 0.8573], ["Al", 0.9577, 0.2826, 0.7249], ["Hf", 0.9938, 0.233, 0.8012], ["Hf", 0.2832, 0.9334, 0.9331], ["Al", 0.6826, 0.7991, 0.8837], ["O", 0.6534, 0.3682, 0.6597], ["O", 0.717, 0.3662, 0.8311], ["O", 0.3332, 0.6813, 0.7204], ["Hf", 0.8825, 0.0438, 0.9362], ["O", 0.7687, 0.6002, 0.9119], ["O", 0.7854, 0.38, 0.7771], ["O", 0.5415, 0.0978, 0.8332], ["O", 0.5403, 0.1767, 0.7737], ["O", 0.7699, 0.152, 0.8064], ["O", 0.0023, 0.0374, 0.9652], ["Hf", 0.9522, 0.6408, 0.9331], ["Al", 0.2853, 0.6651, 0.8929], ["Hf", 0.0834, 0.9471, 0.8032], ["O", 0.1644, 0.0179, 0.7059], ["O", 0.8509, 0.6806, 0.6599], ["Hf", 0.5518, 0.8803, 0.9414], ["O", 0.838, 0.7935, 0.7148], ["O", 0.0942, 0.7905, 0.9053], ["Hf", 0.3403, 0.0786, 0.7573], ["O", 0.0828, 0.1234, 0.9142], ["O", 0.2922, 0.3527, 0.7092], ["O", 0.2959, 0.9215, 0.8503], ["O", 0.9889, 0.4185, 0.8205], ["O", 0.4882, 0.3683, 0.8537], ["Al", 0.053, 0.7283, 0.7511], ["O", 0.3907, 0.89, 0.7829], ["Hf", 0.7306, 0.242, 0.9181], ["O", 0.1789, 0.8431, 0.6639], ["O", 0.6126, 0.2893, 0.8899], ["O", 0.0013, 0.0597, 0.7914], ["Hf", 0.7227, 0.0769, 0.8481]]}, "definitions": "The barrier for holes is the channel's valence edge less the insulator's, and that for electrons is the insulator's conduction edge less the channel's. By our own rule, the glass's valence edge passes over one filled level for every 20 anions, which in oxides usually puts it 0.2 to 0.7 eV under the highest, and with nitrogen can put it further. Its conduction edge passes over up to as many empty levels that are spread over fewer than ten atoms.", "notes_on_the_results": {"known_limit": "Against 12 measured cases on GaN and SiC, ten of this method's conduction edges were within about 0.8 eV, as often high as low. MgO's was about 3 eV too low, and that of an oxide of Al and Ti 1.5 eV too high. So a change in the barrier for electrons between insulators was no better than predicting none. "}, "run_times": ["r²SCAN and HSE06 on the channel's crystal (4 atoms): 11 s on 16 vCPUs (Intel Xeon).", "melt, quench and vibrations of the glass with PET-MAD, 6 runs (114 atoms): 2,317 to 2,909 s each on 4 vCPUs (AMD EPYC).", "r²SCAN relaxation of the glass in the DFT code, 6 runs (114 atoms): 196 to 564 s each on 16 vCPUs (AMD EPYC, Intel Xeon).", "levels of the glass in the DFT code, once with HSE06 and twice with dielectric-dependent PBE0, 6 runs (114 atoms): 466 to 752 s each on 16 vCPUs (AMD EPYC).", "melt and quench of the insulator on the channel with PET-MAD, 10 runs (291 atoms): 1,087 to 5,585 s each on 16 vCPUs (AMD EPYC, Intel Xeon).", "r²SCAN relaxation of the stack in the DFT code, 10 runs (381 atoms): 429 to 1,017 s each on 16 vCPUs (AMD EPYC, Intel Xeon)."]}